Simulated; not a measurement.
{"material": "amorphous Nd₂Zr₂O₇ on 4H-SiC", "family": "amorphous insulators on GaN and silicon carbide", "design": {"channel": "4H-SiC", "host": "Nd", "guest": "Zr", "share": 0.5, "nitrogen": 0}, "what": "one cell of amorphous Nd₂Zr₂O₇", "formula": "Nd18Zr18O63", "method": "Quenched from the melt with the learned potential PET-MAD, which also gave the vibrations, and relaxed with its cell in r²SCAN (our DFT code). The gap with vibrations is from one snapshot, so its difference from the gap at rest is noisy. A gap is at Γ. It passes over one filled level for every 20 anions, and up to as many empty ones that are spread over fewer than ten atoms. The optical permittivity is from r²SCAN in VASP.", "check_against_measurements": {"summary": "Barriers for holes were compared with 18 photoemission values from three groups, mostly of simple oxides on GaN. A change of insulator within one group's values was 0.63 eV off, against 1.03 eV for predicting no change, but among the metal oxides alone it was hardly better than predicting no change. Barriers for electrons failed the same check (1.6 eV off, no better than no change), and oxynitrides, the interface's own dipole and the other properties are unchecked.", "properties": {"barrier for holes": {"bar": "missed, with an error in a change of 0.63 eV, where 0.5 was allowed and predicting no change gives 1.03", "least_change_taken_as_resolved": "0.65 eV"}}, "failed": {"barrier for electrons": "an error in a change of 1.63 eV, against a bar of 0.50 and 1.60 for predicting no change"}}, "known_limit": "Against 12 measured cases on GaN and SiC, ten of this method's conduction edges were within about 0.8 eV, as often high as low. MgO's was about 3 eV too low, and that of an oxide of Al and Ti 1.5 eV too high. So a change in the barrier for electrons between insulators was no better than predicting none. Where our DFT code holds a lanthanide's 4f shell in the core, it uses pslibrary's PAW files with an added f projector. That projector was set by agreement with VASP, so a repeat in VASP isn't wholly independent.", "caveats": ["The learned potential treated Nd as La. DFT has Nd with its 4f shell in the core, so the edges leave out any 4f levels.", "By our own rule, a cell is partly crystallised if its cations' strongest Bragg peak is over half a perfect crystal's. Glassy ones have 0.15 to 0.4 of it, and some lie between.", "The hybrid's gaps of these glasses can miss those of real films by about 2 eV either way. Silica's is 9.9 eV against a measured 8.9 (Afanas'ev and Stesmans, 2000), and MgO's barriers on GaN are 2.3 eV for holes and 0.1 for electrons, against a measured 1.2 and 2.8 (Supardan and colleagues, 2019)."], "quench_ps": 14.1, "partly_crystallised": false, "density_g_cm3": 6.14, "optical_permittivity_zz": 4.227, "gap_ev": {"r2scan": 3.934, "hse06": 4.972, "dielectric_dependent_pbe0": 5.611, "dielectric_dependent_pbe0_with_vibrations": 5.317}, "cations": {"Nd": {"anions_around": 7.389, "median_bond_angstrom": 2.465}, "Zr": {"anions_around": 6.333, "median_bond_angstrom": 2.122}}, "largest_force_left_ev_angstrom": 0.042, "structure_from_learned_potential": {"lattice_angstrom": [[11.379, 0.0, 0.0], [0.0, 11.379, 0.0], [0.0, 0.0, 11.379]], "sites_fractional": [["O", 0.3522, 0.4269, 0.8751], ["Nd", 0.105, 0.8674, 0.8667], ["Nd", 0.3526, 0.8337, 0.4435], ["O", 0.6712, 0.2065, 0.3924], ["O", 0.2348, 0.2338, 0.2025], ["O", 0.7337, 0.9561, 0.2737], ["O", 0.5129, 0.6822, 0.486], ["Nd", 0.6032, 0.9622, 0.6289], ["O", 0.3433, 0.2204, 0.7317], ["O", 0.6397, 0.4389, 0.0972], ["Zr", 0.0501, 0.7381, 0.1545], ["O", 0.1414, 0.4244, 0.3199], ["O", 0.1135, 0.4837, 0.7517], ["O", 0.2095, 0.6925, 0.5267], ["O", 0.6473, 0.4851, 0.4573], ["Nd", 0.8846, 0.4492, 0.819], ["O", 0.5264, 0.3831, 0.6359], ["O", 0.9954, 0.9524, 0.4315], ["Zr", 0.9026, 0.8676, 0.5609], ["O", 0.7593, 0.1337, 0.9278], ["O", 0.7041, 0.648, 0.2954], ["Nd", 0.8657, 0.1425, 0.3895], ["O", 0.6851, 0.3646, 0.8415], ["O", 0.7375, 0.813, 0.5016], ["Zr", 0.5271, 0.5849, 0.3414], ["O", 0.4669, 0.5934, 0.7487], ["O", 0.9187, 0.3461, 0.4193], ["O", 0.5014, 0.4075, 0.3127], ["Zr", 0.7054, 0.2931, 0.0189], ["Zr", 0.3216, 0.3783, 0.2931], ["Nd", 0.8091, 0.5714, 0.1146], ["Zr", 0.0842, 0.6509, 0.662], ["O", 0.3907, 0.9052, 0.6728], ["O", 0.7421, 0.5941, 0.9209], ["O", 0.2423, 0.6877, 0.7685], ["O", 0.2, 0.7495, 0.2722], ["O", 0.6566, 0.1523, 0.1255], ["Nd", 0.8606, 0.9913, 0.0977], ["O", 0.6813, 0.9077, 0.9996], ["O", 0.4127, 0.2236, 0.3793], ["O", 0.0613, 0.8727, 0.6503], ["Zr", 0.142, 0.2307, 0.8097], ["Nd", 0.3574, 0.8266, 0.1124], ["O", 0.9295, 0.9687, 0.8949], ["Zr", 0.3323, 0.1924, 0.544], ["Zr", 0.5674, 0.2471, 0.7537], ["Nd", 0.1542, 0.0468, 0.2684], ["O", 0.331, 0.442, 0.1266], ["Zr", 0.0865, 0.3423, 0.4785], ["Zr", 0.3403, 0.0349, 0.7952], ["O", 0.0287, 0.5532, 0.0829], ["Nd", 0.188, 0.5485, 0.9477], ["O", 0.2612, 0.0366, 0.4998], ["O", 0.3384, 0.9574, 0.2782], ["Zr", 0.6567, 0.8201, 0.3457], ["Zr", 0.1624, 0.6076, 0.3773], ["O", 0.9208, 0.0844, 0.6011], ["O", 0.884, 0.7639, 0.079], ["O", 0.4381, 0.6975, 0.9643], ["O", 0.7996, 0.9218, 0.7057], ["Zr", 0.5901, 0.0528, 0.9809], ["Nd", 0.6323, 0.5999, 0.6367], ["O", 0.4977, 0.7521, 0.2608], ["Zr", 0.0933, 0.0477, 0.5721], ["O", 0.1619, 0.0494, 0.741], ["Nd", 0.3242, 0.4709, 0.6807], ["O", 0.5045, 0.165, 0.5786], ["Zr", 0.5661, 0.3206, 0.4594], ["Nd", 0.527, 0.517, 0.9472], ["O", 0.338, 0.5602, 0.3498], ["Nd", 0.7871, 0.7863, 0.8718], ["Nd", 0.343, 0.2632, 0.0233], ["Nd", 0.8587, 0.5462, 0.4458], ["O", 0.9381, 0.6985, 0.5628], ["O", 0.9921, 0.6936, 0.8139], ["O", 0.9552, 0.1522, 0.202], ["O", 0.5337, 0.2438, 0.9404], ["Nd", 0.0413, 0.337, 0.1436], ["O", 0.4504, 0.0292, 0.0805], ["O", 0.2826, 0.3607, 0.4946], ["Zr", 0.8541, 0.0905, 0.7779], ["O", 0.815, 0.51, 0.6502], ["O", 0.1757, 0.7408, 0.0266], ["O", 0.5195, 0.0606, 0.8101], ["O", 0.5918, 0.7884, 0.7526], ["Nd", 0.5235, 0.0786, 0.2772], ["O", 0.7045, 0.1544, 0.6952], ["O", 0.0673, 0.5169, 0.5221], ["O", 0.0553, 0.9199, 0.1395], ["O", 0.9936, 0.6385, 0.3036], ["O", 0.5385, 0.9328, 0.4293], ["O", 0.8636, 0.3718, 0.0335], ["O", 0.3243, 0.8939, 0.8985], ["Zr", 0.4133, 0.7604, 0.7973], ["O", 0.1382, 0.3333, 0.9601], ["O", 0.2375, 0.123, 0.9242], ["O", 0.9669, 0.2304, 0.804], ["O", 0.0816, 0.1706, 0.4193], ["O", 0.1406, 0.236, 0.6217]]}, "structure_after_r2scan": {"lattice_angstrom": [[11.258, 0.089, -0.138], [0.089, 11.095, 0.177], [-0.138, 0.177, 11.365]], "sites_fractional": [["O", 0.3569, 0.4201, 0.8771], ["Nd", 0.1058, 0.8609, 0.866], ["Nd", 0.3552, 0.8326, 0.4451], ["O", 0.6677, 0.1944, 0.3972], ["O", 0.2338, 0.2295, 0.2046], ["O", 0.7444, 0.9537, 0.2841], ["O", 0.5134, 0.6827, 0.4772], ["Nd", 0.5969, 0.9684, 0.6356], ["O", 0.3386, 0.2305, 0.7219], ["O", 0.6422, 0.4396, 0.101], ["Zr", 0.0513, 0.7354, 0.1547], ["O", 0.1386, 0.4288, 0.316], ["O", 0.1229, 0.4609, 0.7582], ["O", 0.2297, 0.6726, 0.5416], ["O", 0.6489, 0.4822, 0.4577], ["Nd", 0.8856, 0.4623, 0.8285], ["O", 0.5259, 0.3905, 0.6353], ["O", 0.9893, 0.9552, 0.4289], ["Zr", 0.8999, 0.8668, 0.5578], ["O", 0.762, 0.1324, 0.9301], ["O", 0.7104, 0.6425, 0.2915], ["Nd", 0.8641, 0.1412, 0.3751], ["O", 0.684, 0.3722, 0.8441], ["O", 0.7446, 0.7771, 0.5058], ["Zr", 0.5292, 0.5822, 0.3346], ["O", 0.4642, 0.5945, 0.7482], ["O", 0.9092, 0.3521, 0.405], ["O", 0.5014, 0.4037, 0.3089], ["Zr", 0.71, 0.2932, 0.024], ["Zr", 0.3189, 0.3794, 0.2895], ["Nd", 0.8132, 0.5717, 0.117], ["Zr", 0.085, 0.6465, 0.6642], ["O", 0.3895, 0.9081, 0.6736], ["O", 0.7456, 0.5955, 0.9238], ["O", 0.2358, 0.6877, 0.7805], ["O", 0.1917, 0.764, 0.2914], ["O", 0.6624, 0.1464, 0.1305], ["Nd", 0.8631, 0.9894, 0.0925], ["O", 0.6813, 0.9029, 0.0014], ["O", 0.4127, 0.2179, 0.3778], ["O", 0.0567, 0.8687, 0.656], ["Zr", 0.1383, 0.2553, 0.8056], ["Nd", 0.3581, 0.8317, 0.1119], ["O", 0.9278, 0.9631, 0.8914], ["Zr", 0.3273, 0.19, 0.5375], ["Zr", 0.5641, 0.2527, 0.7583], ["Nd", 0.1502, 0.0376, 0.2731], ["O", 0.3208, 0.4457, 0.121], ["Zr", 0.0775, 0.3413, 0.4689], ["Zr", 0.3336, 0.0419, 0.7946], ["O", 0.0292, 0.5535, 0.0814], ["Nd", 0.1985, 0.5444, 0.9551], ["O", 0.2542, 0.0282, 0.4957], ["O", 0.3421, 0.9594, 0.2777], ["Zr", 0.6605, 0.815, 0.3504], ["Zr", 0.1616, 0.6093, 0.3865], ["O", 0.9139, 0.0874, 0.5945], ["O", 0.8857, 0.7672, 0.0778], ["O", 0.442, 0.6964, 0.9694], ["O", 0.795, 0.9221, 0.6995], ["Zr", 0.5901, 0.0531, 0.9853], ["Nd", 0.6275, 0.5995, 0.6333], ["O", 0.5039, 0.7573, 0.2527], ["Zr", 0.0885, 0.0492, 0.5723], ["O", 0.1557, 0.0488, 0.7436], ["Nd", 0.3258, 0.4681, 0.678], ["O", 0.501, 0.1663, 0.5825], ["Zr", 0.5666, 0.3145, 0.4619], ["Nd", 0.5317, 0.5146, 0.9425], ["O", 0.3366, 0.5649, 0.3407], ["Nd", 0.7851, 0.7895, 0.8706], ["Nd", 0.3423, 0.2594, 0.0286], ["Nd", 0.8547, 0.5546, 0.4482], ["O", 0.9677, 0.7051, 0.5359], ["O", 0.9869, 0.6804, 0.8123], ["O", 0.9527, 0.15, 0.195], ["O", 0.5338, 0.2475, 0.946], ["Nd", 0.045, 0.3363, 0.1447], ["O", 0.4465, 0.0353, 0.0813], ["O", 0.2826, 0.3632, 0.4902], ["Zr", 0.8549, 0.095, 0.7747], ["O", 0.8206, 0.5322, 0.6525], ["O", 0.1837, 0.7375, 0.0347], ["O", 0.518, 0.0627, 0.8132], ["O", 0.5937, 0.7869, 0.7556], ["Nd", 0.524, 0.075, 0.2796], ["O", 0.7004, 0.1592, 0.6971], ["O", 0.0675, 0.5099, 0.529], ["O", 0.0603, 0.9225, 0.1319], ["O", 0.9905, 0.6333, 0.3], ["O", 0.5443, 0.9316, 0.4359], ["O", 0.8666, 0.3748, 0.0368], ["O", 0.3199, 0.8972, 0.9011], ["Zr", 0.4126, 0.761, 0.8007], ["O", 0.1351, 0.3369, 0.9678], ["O", 0.2401, 0.1372, 0.9167], ["O", 0.9618, 0.2426, 0.8001], ["O", 0.0782, 0.1696, 0.4112], ["O", 0.1341, 0.2345, 0.6139]]}, "run_times": ["r²SCAN and HSE06 on the channel's crystal in our DFT code (8 atoms): 8 s on 16 vCPUs (Intel Xeon).", "melt, quench and vibrations of the glass with PET-MAD, 6 runs (99 atoms): 1,212 to 2,314 s each on 4 vCPUs (AMD EPYC, Intel Xeon).", "r²SCAN relaxation of the glass in our DFT code, 6 runs (99 atoms): 131 to 801 s each on 16 vCPUs (AMD EPYC, Intel Xeon).", "levels of the glass in our DFT code, once with HSE06 and twice with dielectric-dependent PBE0, 6 runs (99 atoms): 216 to 398 s each on 16 vCPUs (AMD EPYC).", "melt and quench of the insulator on the channel with PET-MAD, 10 runs (268 atoms): 650 to 2,106 s each on 16 vCPUs (AMD EPYC, Intel Xeon).", "r²SCAN relaxation of the stack in our DFT code, 10 runs (364 atoms): 235 to 566 s each on 16 vCPUs (AMD EPYC, Intel Xeon)."]}